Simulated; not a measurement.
{"formula": "GaVF4", "space_group": "C2/c", "property": "magnetocrystalline anisotropy and orbital moments", "method": {"name": "r²SCAN with spin–orbit coupling, in the projected form, by second variation, without the spins' canting", "program": "dft", "known_error": "Our tests hardly cover such a crystal, and so don't give its error. r²SCAN has no unique form for spins that can tilt. On 60 random magnets with small cells, in the DFT code but with older PAW data and coarser k-meshes, the spin–orbit part in its multicollinear form, which we trust less, differed from the projected form's by a median of 21%, and had the other sign for 6."}, "notes": ["These values belong to the calculated collinear order, which may well not be the real one, and another order would have others.", "The anisotropy field is 2K/M, the magnetic hardness is √(K/μ₀M²), and the bound on the energy product is for a coercivity as large as that field.", "The anisotropy is for 0 K, and includes the dipolar energy. We haven't tested the orbital moments against measurements.", "The remaining notes are on the crystal's structure and ground state.", "In our tests on five chlorides and bromides, the gap in r²SCAN with a U was up to 1.5 eV too narrow. We have tested no fluoride, whose gap may be several eV too narrow.", "r²SCAN+U can choose the wrong magnetic order, or give one to a crystal that really has none."], "caution": "Some of these results are doubtful; see the notes after them.", "structure": {"cell": {"a": 12.701, "b": 4.925, "c": 5.533, "beta": 106.62}, "sites": [["Ga", "4e", 0, 0.2427, 0.25], ["V", "4c", 0.25, 0.25, 0], ["F", "8f", 0.1053, 0.0995, 0.938], ["F", "8f", 0.206, 0.4458, 0.6677]], "relaxed_in": "r²SCAN+U (U = 1 eV on V)", "starting_structure": "a calculated one from the Alexandria database"}, "values": {"anisotropy_constant_MJ_per_m3": 0.099, "anisotropy_energy_meV_per_magnetic_atom": 0.051, "easy_axis": "[1 0 −0.05]", "hard_axis": "[0.13 0 1]", "direction_is_clear_of_the_known_error": null, "anisotropy_field_T": 0.88, "magnetic_hardness_parameter": 1.25, "bound_on_the_energy_product_kJ_per_m3": 16, "spin_magnetisation_T": 0.28, "orbital_moments_μB": {"spins along [1 0 −0.05]": {"V": -0.041}, "spins along b": {"V": -0.03}}}, "ground_state": {"method": "r²SCAN+U", "program": "dft", "energy_above_hull_meV_per_atom": 111, "magnetic_order": "ferromagnetic", "kind_of_order_is_decided_in_this_method": false}, "notes_on_the_results": {"notes": ["These values may be far off, even in sign, since it is an insulator whose V has 2 of one spin's d orbitals, and none of the other's, over 80% full.", "Spin–orbit coupling is added to the collinear state by second variation. In r²SCAN the spin moments within atomic spheres are V 1.54 μB. This calculation leaves out the U, so its moments and gap differ from the ground state's. Without spin–orbit coupling, and on a rough k-mesh, the gap is about 0.9 eV.", "The easiest direction comes out as [1 0 −0.05]. Spins along b cost 0.051 meV per magnetic atom more, and along [0.13 0 1], the hardest, 0.097. The barrier between the first two is K = 0.099 MJ/m³. In our tests on insulators semilocal functionals have missed by as much as this K, so which direction is easiest is in some doubt.", "In meV per magnetic atom, the energy along b less that along [1 0 −0.05] is made of +0.063 from spin–orbit coupling in second variation and −0.012 from the dipolar fields between the atoms (without a sample's shape). Half the change in each element's spin–orbit energy is Ga −0.001, V +0.058, F +0.006. That splits what two elements cause together equally between them, and would add up to the first part if second order were exact.", "Orbital moments are means over a site's atoms, projected on orthogonalised (Löwdin) atomic orbitals, in second variation, and positive where parallel to the atom's spin.", "The dipolar part is summed over the spin density of the run without spin–orbit coupling. It leaves out each atom's field on itself, taking an atom to be all the points that lie nearest to it. With touching spheres as the atoms, it would be −0.013 meV per magnetic atom, in place of −0.012.", "In its projected form, r²SCAN sees the spin density only along the direction that is being tested, so a tilt of the spins away from that direction has no exchange field. Symmetry lets the spins cant when they lie along some of these directions. The projected form leaves out the energy of that canting, which can exceed the whole anisotropy, and reverse its sign. Second variation in the multicollinear form, which includes canting but can also give an ion a false anisotropy, above all one of spin ½, would make the whole energy along b less that along [1 0 −0.05] −0.032 meV per magnetic atom, in place of +0.051, and [0.11 0 1] the easiest direction.", "The finest k-mesh has 800 points, with a smearing of 0.05 eV. The directions are compared by their free energies at that smearing. The PAW data and the cutoff, of 627 eV, are the defaults of the DFT code.", "The remaining notes are on the crystal's structure and ground state.", "The magnetic order is undecided, since the lowest states are too close to rank with confidence.", "The gap depends on the order: in r²SCAN+U and on the same k-points, another state, with opposed spins and no net moment, has a gap that is 0.07 eV wider."]}, "run_times": {"this_property": ["r²SCAN single point, 2 runs (12 atoms, spin-polarised): 20 s (60 k-points) and 26 s (100 k-points) on 4 vCPUs (Intel Xeon).", "NumPy and SciPy, dipolar sum over the spin density: 9 s on 4 vCPUs (Intel Xeon).", "r²SCAN single point with force-theorem magnetic anisotropy, continued from the converged state, 3 runs (12 atoms, 100 k-points, spin-polarised): from 52 s to 3.0 min (800-point k-mesh for the non-self-consistent bands) on 4 vCPUs (Intel Xeon), summing to 6.9 min.", "Together these used 31 vCPU-minutes."]}}